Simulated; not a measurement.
{"formula": "C8H6ClNO4", "space_group": "P-1", "property": "relaxed structure and formation energy", "method": {"name": "r²SCAN+rVV10", "program": "dft", "known_error": "On molecular and organic crystals with hydrogen in our tests, none with a Hubbard U, it put 14 formation energies 0.1 eV per atom below their measured enthalpies, and made volumes 5% too small, on average. Its competing phases and elements may have used any of our builds. Put on one zero, their energies agreed within 0.13 meV per atom in nine of ten, but about one magnetic run in fifty ended in another state."}, "notes": ["The hull is built from a list of measured and predicted phases of these elements, in the same method. Most of those were relaxed by a learned potential and then loosely by DFT, which in a few left the potential's cell as it was.", "The formation energy leaves out zero-point energy, which matters with so much hydrogen.", "The cohesive energy is relative to free atoms, and not to free molecules.", "An organic compound can lie far above the hull and still keep, since its bonds change only over high barriers.", "The groups are judged by their atoms' distances, and leave out bonds to metals.", "A label such as C1 counts that element's sites, in the structure's order.", "The formation energy is relative to graphite, H₂ molecules, O₂ molecules, N₂ molecules and Cl₂ molecules.", "Our list of phases has no other structure of this formula, so none was compared.", "In a crystal of molecules, the gap in r²SCAN+rVV10 was typically 35 to 45% narrower than by G₀W₀ in our tests."], "structure": {"cell": {"a": 7.151, "b": 7.137, "c": 9.527, "alpha": 96.97, "beta": 95.94, "gamma": 119.22}, "sites": [["C", "2i", 0.0614, 0.3081, 0.1984], ["C", "2i", 0.1131, 0.7228, 0.9167], ["C", "2i", 0.1158, 0.8033, 0.0576], ["C", "2i", 0.2056, 0.4143, 0.4461], ["C", "2i", 0.2756, 0.6774, 0.8867], ["C", "2i", 0.2832, 0.844, 0.1663], ["C", "2i", 0.4391, 0.713, 0.9962], ["C", "2i", 0.4462, 0.7986, 0.1371], ["H", "2i", -0.008, 0.8403, 0.0832], ["H", "2i", 0.1669, 0.4784, 0.5409], ["H", "2i", 0.1885, 0.2553, 0.4518], ["H", "2i", 0.2759, 0.616, 0.7773], ["H", "2i", 0.3693, 0.529, 0.4316], ["H", "2i", 0.4337, 0.3195, 0.028], ["O", "2i", 0.0474, 0.39, 0.3273], ["O", "2i", 0.1126, 0.8777, 0.3513], ["O", "2i", 0.2008, 0.2626, 0.1777], ["O", "2i", 0.4617, 0.0978, 0.3775], ["N", "2i", 0.287, 0.9465, 0.3101], ["Cl", "2i", 0.3479, 0.1638, 0.7319]], "relaxed_in": "r²SCAN+rVV10", "before_relaxation": {"source": "a measured one from the Crystallography Open Database", "space_group": "P-1", "cell": {"a": 7.338, "b": 7.48, "c": 9.715, "alpha": 98.39, "beta": 94.89, "gamma": 118.95}, "sites": [["C", "2i", 0.0585, 0.3093, 0.1944], ["C", "2i", 0.1131, 0.7225, 0.9166], ["C", "2i", 0.1197, 0.8055, 0.0547], ["C", "2i", 0.2034, 0.4195, 0.4387], ["C", "2i", 0.2701, 0.6747, 0.8866], ["C", "2i", 0.2808, 0.8452, 0.1588], ["C", "2i", 0.4285, 0.7108, 0.9925], ["C", "2i", 0.4376, 0.7965, 0.1299], ["H", "2i", 0.0146, 0.8344, 0.0771], ["H", "2i", 0.1832, 0.4829, 0.5248], ["H", "2i", 0.1857, 0.2857, 0.4464], ["H", "2i", 0.2672, 0.618, 0.7941], ["H", "2i", 0.3435, 0.508, 0.4221], ["H", "2i", 0.4694, 0.3231, 0.0291], ["O", "2i", 0.049, 0.3921, 0.3218], ["O", "2i", 0.1169, 0.8786, 0.3445], ["O", "2i", 0.191, 0.2627, 0.1721], ["O", "2i", 0.4525, 0.093, 0.3665], ["N", "2i", 0.2849, 0.945, 0.3022], ["Cl", "2i", 0.3619, 0.1643, 0.7414]]}}, "values": {"formation_energy_eV_per_atom": -0.256, "energy_above_hull_meV_per_atom": 428, "cohesive_energy_eV_per_atom": 4.92, "band_gap_eV": 3.11, "gap_is_direct": false, "least_direct_gap_eV": 3.17, "density_g_per_cm3": 1.73, "volume_Å3_per_atom": 10.34, "magnetic_order": "none", "covalent_groups_of_non_metals_per_formula_unit": {"C8H6ClNO4": 1}, "dimensions_of_bonding": 0, "is_polar": false, "nearest_neighbours_Å": {"C–H": 1.08, "C–O": 1.22, "O–N": 1.22, "C–C": 1.38, "C–Cl": 1.72}, "neighbours": {"C1": "2 O at 1.22 and 1.33 Å (124° apart) and 1 C at 1.48 Å", "C2": "3 C (1 at 1.39, 1 at 1.40 and 1 at 1.48 Å)", "C3, C5 and C7": "1 H at 1.08 Å and 2 C at 1.38 to 1.40 Å (C–C–C 120°)", "C4": "3 H (1 at 1.08 and 2 at 1.09 Å) and 1 O at 1.44 Å", "C6": "2 C at 1.39 and 1.40 Å and 1 N at 1.46 Å", "C8": "2 C at 1.39 and 1.40 Å (119° apart) and 1 Cl at 1.72 Å", "H1, H2, H3, H4, H5 and H6": "1 C at 1.08 to 1.09 Å", "O1": "2 C at 1.33 and 1.44 Å (115° apart)", "O2 and O4": "1 N at 1.22 Å", "O3": "1 C at 1.22 Å", "N": "2 O at 1.22 Å (125° apart) and 1 C at 1.46 Å", "Cl": "1 C at 1.72 Å"}, "lowest_mixture_of_other_formulas": [{"formula": "C", "share_of_atoms": 0.325}, {"formula": "NH4Cl", "space_group": "P-43m", "share_of_atoms": 0.3, "formation_energy_eV_per_atom": -0.706, "structure_is_from": "the Materials Project"}, {"formula": "CO2", "space_group": "Pa-3", "share_of_atoms": 0.225, "formation_energy_eV_per_atom": -1.384, "structure_is_from": "the Materials Project"}, {"formula": "H2O", "space_group": "R-3", "share_of_atoms": 0.15, "formation_energy_eV_per_atom": -1.067, "structure_is_from": "the Materials Project"}], "energy_above_that_mixture_meV_per_atom": 428}, "measured": ["Measured at an unlisted temperature: a = 7.338 Å, b = 7.480 Å, c = 9.715 Å, α = 98.39°, β = 94.89° and γ = 118.95° (Liu et al., Acta Crystallographica E, 2008; COD 2217475). The relaxed volume is 8.9% smaller. In the measured cell, the relaxed fractional coordinates put every atom but H within 0.13 Å of its measured place, and every H within 0.25 Å. A measured place of H is often rough, above all where it was found with X-rays, which hardly see H and put it too near the atom that it is bonded to.", "Measured: volume 11.35 Å³/atom (293 K, diffraction)."], "notes_on_the_results": {"notes": ["DFT reaches this structure both by itself and after a learned potential has taken the relaxation's first steps. No distortion of lower symmetry was looked for, except any that an order of spins or orbitals brings, so the crystal may be unstable against one.", "Its volume ends 9% smaller than in the measured structure from which it began. The calculation leaves out thermal and zero-point expansion.", "The strongest bonds, judged by their lengths, form separate C₈H₆O₄NCl groups, and the shortest contact between those is H–O at 2.22 Å. Between atoms other than H it is O–N at 2.99 Å.", "No moments survive from a start with parallel spins.", "The band gap is indirect, from the zone-boundary point k = (0, 0.5, 0) to the zone-boundary point k = (0.5, −0.5, 0.5). The least direct gap lies at a point near k = (0.44, 0.17, −0.42). Here k is in the reciprocal axes of the conventional cell."]}, "run_times": {"relaxation_and_ground_state": ["The learned potential PET-MAD, first guess at the structure, which DFT may not use (40 atoms): 29 s on 4 vCPUs (Intel Xeon).", "r²SCAN+rVV10 single point, 2 runs (40 atoms, 3×3×3 k-mesh, spin-polarised): 11 s each on 16 vCPUs (AMD EPYC).", "r²SCAN+rVV10 relaxation, 4 runs (40 atoms): from 10 s (32 k-points, 2 steps) to 27 s (3×3×3 k-mesh, 15 steps) on 16 vCPUs (AMD EPYC), summing to 79 s.", "r²SCAN+rVV10 single point with band energies, 2 runs (40 atoms, 32 k-points): 11 s (bands at 52 k-points) and 17 s (bands at 106 k-points) on 16 vCPUs (AMD EPYC).", "Together these used 36 vCPU-minutes."]}}